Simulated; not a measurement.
{"formula": "ZnBeSi2N4", "space_group": "I-4", "property": "band gap under pressure", "method": {"name": "r²SCAN, from cells of slightly less and more volume with the shape and atoms relaxed, at 0 K", "program": "dft", "known_error": "In our tests of r²SCAN on nine mostly stiff crystals without moments, the gap's dE/d ln V was on average 1.0 eV from the measured one and its dE/dP 7 meV per GPa, though a soft crystal's error per GPa can be many times that."}, "notes": ["The remaining notes are on the crystal's structure and ground state.", "The gap in r²SCAN is typically 20 to 30% too narrow, by our tests."], "caution": "Some of these results are doubtful; see the notes after them.", "structure": {"cell": {"a": 4.24, "c": 8.256}, "sites": [["Zn", "2a", 0, 0, 0], ["Be", "2c", 0, 0.5, 0.25], ["Si", "2b", 0, 0, 0.5], ["Si", "2d", 0, 0.5, 0.75], ["N", "8g", 0.219, 0.2311, 0.6336]], "relaxed_in": "r²SCAN", "starting_structure": "a calculated one from the Open Quantum Materials Database"}, "values": {"gap_slope_with_pressure_meV_per_GPa": 2.2, "gap_slope_with_log_volume_eV": -0.48, "least_direct_gap_slope_with_log_volume_eV": -0.49, "hydrostatic_bulk_modulus_GPa": 224}, "ground_state": {"method": "r²SCAN", "program": "dft", "energy_above_hull_meV_per_atom": 51, "band_gap_eV": 4.04, "magnetic_order": "none"}, "notes_on_the_results": {"notes": ["With 2% less and more volume (steps of 0.02 in ln V), and the shape and atoms relaxed, the pressure changes by +4.67 and −4.31 GPa, which is a bulk modulus of 224 GPa. Each 1% of volume changes a by 0.36% and c by 0.28%.", "The r²SCAN gap changes by +9 meV when squeezed and by −10 meV when stretched, so dE/d ln V is −0.48 eV and dE/dP is 2.2 meV per GPa.", "The least direct gap changes by +10 meV when squeezed and by −10 meV when stretched, so its dE/d ln V is −0.49 eV and its dE/dP is 2.2 meV per GPa.", "A slope of under 1 eV in the volume is within the method's error, so even its sign is unsure."]}, "run_times": {"this_property": ["r²SCAN relaxation in a fixed cell, 5 runs (8 atoms, 600 k-points): from 4 s (1 step) to 8 s (4 steps) on 16 vCPUs (AMD EPYC), summing to 30 s.", "r²SCAN single point with band energies, 3 runs (8 atoms, 128 k-points, bands at 62 k-points): 7 to 12 s each on 4 vCPUs (AMD EPYC), summing to 26 s.", "Together these used 9.7 vCPU-minutes."]}}